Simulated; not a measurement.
{"formula": "TmRh3B2", "space_group": "P6/mmm", "property": "Bader charges", "method": {"name": "r²SCAN, with Bader's analysis of the density", "program": "our DFT code", "known_error": "In our tests on ten compounds of lanthanides with 4f in the core, our DFT code's charge on the lanthanide was 0.03 to 0.08 e higher than VASP's, and no other element's differed by more."}, "notes": ["A Bader charge is not an oxidation state: in a salt it's usually smaller, and in an alloy it also counts how the atoms share the space.", "Our own script averages the atoms' charges, and gives any maximum of the density on a bond between two like atoms of a non-metal or metalloid to those atoms.", "Electrons between the atoms, as in an electride, count as an atom's unless the density has a maximum there.", "The remaining notes are on the crystal's structure and ground state.", "Tm is calculated as trivalent, with its 4f electrons held in the core, so their moment and levels are left out. Its PAW file is pslibrary's, regenerated with an added f projector that was set by agreement with VASP."], "structure": {"cell": {"a": 5.363, "c": 3.105}, "sites": [["Tm", "1a", 0, 0, 0], ["Rh", "3g", 0.5, 0, 0.5], ["B", "2c", "1/3", "2/3", 0]], "relaxed_in": "r²SCAN", "starting_structure": "a calculated one from the Materials Project"}, "values": {"mean_charges_e": {"Tm": 1.69, "Rh": -0.51, "B": -0.08}, "mean_basin_volumes_Å3": {"Tm": 14.2, "Rh": 15.9, "B": 7.8}}, "ground_state": {"method": "r²SCAN", "program": "our DFT code", "energy_above_hull_meV_per_atom": 3, "magnetic_order_without_4f_moments": "none"}, "run_times": {"this_property": ["Our DFT code, r²SCAN single point with Bader charges (6 atoms, 1,296 k-points): 24 s on 4 vCPUs (AMD EPYC)."]}}